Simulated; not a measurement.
{"material": "amorphous Ge₆₉Nb₂₆Ti₅ oxide", "family": "optical oxide films and glasses", "design": {"base": "Ge", "second": "Nb", "second_percent": 26, "third": "Ti", "third_percent": 5, "fourth": null, "fourth_percent": 0}, "nominal_atomic_percent": {"Ge": 22.04, "Nb": 8.31, "O": 68.05, "Ti": 1.6}, "method": "The learned potential PET-MAD-S 1.6 cooled 6 melts of about 98 atoms (starting temperature 3400 to 3900 K) at 75 to 85 K/ps, with its pressure corrected to DFT's, to 45% of their starting temperature, and then to 300 K in a few ps. r²SCAN+rVV10 then relaxed each glass's atoms and volume at 0 K. Springs kept the hot anions from pairing. So fast a quench leaves more disorder than a real glass has, and the composition may really crystallise or unmix. VASP then calculated the cells in r²SCAN+rVV10 at one k-point, without spin. A cell counts as relaxed if no force is over 0.15 eV/Å. A learned potential proposes how the ions follow a strain or a field, and directions in which it slides are pinned. That can leave one cell's modulus a fifth too high. The moduli are Voigt's averages, an upper bound. Neighbours are counted within 1.32 times the cation's usual distance to its three nearest anions, and their means are over the cations. The mean bond length averages each kind of bond's median. The formation energy is from the elements' crystals and molecules, whose runs had their own cutoff and k-meshes, with no correction. The electrons' responses are plain r²SCAN's. The spectrum is of independent electrons on a finer mesh, with the empty bands raised by HSE06's shift. Tauc's line is fitted where α is 30,000 to 200,000 per cm, and no gap is given where it ends well below the cells' lowest transitions. The index is at 633 nm, from ε∞ in a finite field, with that spectrum's dispersion.", "check_against_measurements": {"summary": "Against measurements on dense films and bulk glasses of oxides and oxynitrides, this method's mean error, and its root-mean-square error in a change, were: density 1% low and 5% (45 cases); Young's modulus 18% low and 21% (29 cases); index 1% high and 3% (34 cases); dielectric constant κ 3% low and 37% (76 cases); Tauc gap 13% low and 23% (31 cases, and 1 with no value). Over amorphous materials of all sorts, they were 1% high and 2% for 50 bond lengths, and 1% high and 13% for 53 coordination numbers. No formation energy or thermal conductivity was compared.", "properties": {"density": {"bar": "met", "least_change_taken_as_resolved": "12%"}, "Young's modulus": {"bar": "missed, with an error in a change of 21% (23% among films), against a bar of 11% and 64% for predicting no change", "least_change_taken_as_resolved": "26%"}, "refractive index": {"bar": "missed, with an error in a change of 4.1% among films, against a bar of 3.5% and 19% for predicting no change", "least_change_taken_as_resolved": "7%"}, "dielectric constant κ": {"bar": "missed, with an error in a change of 37% (45% among films), against a bar of 15% and 90% for predicting no change", "least_change_taken_as_resolved": "57%"}, "Tauc gap": {"bar": "missed, with an error in a change of 23%, against a bar of 9% and 39% for predicting no change", "least_change_taken_as_resolved": "26%"}, "mean bond length": {"bar": "missed, with an error in a change of 2.7% among films, against a bar of 2% and 22% for predicting no change", "least_change_taken_as_resolved": "4%"}, "mean coordination number": {"bar": "missed, with an error in a change of 13% (15% among films), against a bar of 10% and 69% for predicting no change", "least_change_taken_as_resolved": "17%"}}}, "density_g_per_cm3": {"mean": 3.891, "standard_error": 0.047, "cells": 6}, "youngs_modulus_gpa": {"mean": 54.983, "standard_error": 1.429, "cells": 6}, "refractive_index": {"mean": 1.825, "standard_error": 0.016, "cells": 4}, "static_dielectric_constant": {"mean": 9.747, "standard_error": 0.338, "cells": 4}, "tauc_gap_ev": {"mean": 4.633, "standard_error": 0.058, "cells": 4}, "mean_coordination": {"mean": 4.505, "standard_error": 0.049, "cells": 6}, "mean_bond_length_angstrom": {"mean": 1.818, "standard_error": 0.002, "cells": 6}, "formation_energy_ev_per_atom": {"mean": -2.11, "standard_error": 0.008, "cells": 6}, "reuss_lower_bound_on_youngs_modulus_gpa": 47.243, "neighbours": {"Ge": {"O": {"number": 4.115, "median_distance_angstrom": 1.756}}, "Nb": {"O": {"number": 5.396, "median_distance_angstrom": 1.935}}, "O": {"Ge": {"number": 1.338, "median_distance_angstrom": 1.756}, "Nb": {"number": 0.648, "median_distance_angstrom": 1.935}, "Ti": {"number": 0.132, "median_distance_angstrom": 1.873}}, "Ti": {"O": {"number": 5.3, "median_distance_angstrom": 1.873}}}, "spectrum": {"note": "Near and below the gap it includes the defect states that so fast a quench leaves.", "photon_energy_ev": [3.6, 4.1, 4.6, 5.1, 5.6, 6.1, 6.6, 7.1, 7.6], "epsilon_2": [0.0, 0.0, 0.011, 0.381, 1.386, 2.702, 3.088, 3.067, 2.873]}, "notes_on_the_results": {"remarks": ["HSE06's highest filled and lowest empty levels at Γ, which may be a defect's, lie 4.85, 4.04, 4.76, 4.57 eV apart in the cells. It puts the six levels on each side of the gap 1.18 eV further apart, on average, than r²SCAN does.", "Tauc's line is fitted to the cells' mean r²SCAN spectrum of independent electrons, raised by that much, where α is 30,000 to 200,000 cm⁻¹. α first reaches 10,000 cm⁻¹ at 4.85 eV and 100,000 cm⁻¹ at 5.40 eV.", "The cells' own indices are 1.835, 1.827, 1.780, 1.858, and those cells' mean density is 3.934 g/cm³."]}, "run_times": ["melt and quench on the learned potential PET-MAD-S 1.6 (with VASP's single points, to correct its pressure), 6 runs (97 to 100 atoms): 8,097 to 15,372 s each on 4 vCPUs (AMD EPYC).", "r²SCAN+rVV10 relaxation in VASP, 6 runs (97 to 100 atoms): 1,134 to 4,943 s each on 16 vCPUs (AMD EPYC, Intel Xeon).", "r²SCAN response to a field in VASP, 4 runs (97 to 100 atoms): 2,733 to 4,540 s each on 16 vCPUs (AMD EPYC).", "r²SCAN+rVV10 force constants in VASP, 4 runs (97 to 100 atoms): 1,445 to 2,541 s each on 16 vCPUs (AMD EPYC).", "r²SCAN+rVV10 elastic constants in VASP, 6 runs (97 to 100 atoms): 2,150 to 4,508 s each on 16 vCPUs (AMD EPYC).", "HSE06 levels in VASP, 4 runs (97 to 100 atoms): 334 to 437 s each on 16 vCPUs (AMD EPYC).", "r²SCAN optical spectrum in VASP, 4 runs (97 to 100 atoms): 1,069 to 1,325 s each on 16 vCPUs (AMD EPYC).", "r²SCAN response to a field in VASP (again, by damped steps, as the Born charges had missed their sum rule), 2 runs (97 to 100 atoms): 5,067 to 5,975 s each on 16 vCPUs (AMD EPYC)."]}